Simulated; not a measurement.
{"fragment": "SiH2I2", "formula": "SiH2I2", "face": "C54-TiSi₂(111)", "about": "Part of a network of reactions for the thermal atomic layer deposition of TiSi2 on itself. The slab was cut from the crystal at rev-vdW-DF2's lattice (a = 4.805, b = 8.267, c = 8.541 Å), and is 6.9 Å thick, with its lowest 42% of atoms held and Si outermost. In rev-vdW-DF2 it had the lowest surface energy of 26 endings of 9 low-index faces that aren't polar, each in its smallest cell, at chemical potentials midway between those of the film's equilibria with its two neighbouring solids. In rev-vdW-DF2's tests of this slab with Cl, CO and an adatom, a finer k-mesh than the energies' moved an energy of adsorption by up to 0.01 eV (1.1%), a wider cell (where the site was the same) by 0.006 eV (0.5%), and more held layers by 0.04 eV (3.5%), where the percentages are of those energies' mean size. The film is taken to be this form of the crystal, though it may grow in another, or be amorphous.", "method": "Plane-wave PAW DFT. rev-vdW-DF2 made the structures and vibrations, from starts that learned potentials proposed, and r²SCAN+rVV10, optB88-vdW and RPBE are single points on those structures. optB88-vdW is close kin to rev-vdW-DF2, so their agreement shows little, and RPBE has no dispersion, so it binds large fragments too weakly. A star marks what is adsorbed. Each fragment is alone in its cell on a clean face, where a film that grows is crowded and rough. Energies are electronic, with no zero-point energy unless they say so. The slab is Ti24Si48, with its lowest 30 atoms held, in a cell of 1.36 nm² by 25 Å, with a dipole correction. Its k-mesh is 2×2 shifted for structures and 3×3 for energies, which are extrapolated from a Gaussian smearing of 0.2 eV. Each energy had a search for lower electronic states. rev-vdW-DF2's also tested for a magnet, and the other methods have spin only where it found one. Free molecules and solids were relaxed in rev-vdW-DF2 too, in cells and meshes of their own, and each method has one cutoff for them and the slab. Atoms count as bonded within 1.22 times the sum of their covalent radii plus 0.1 Å, and hollows of different stacking aren't told apart. Wavenumbers are with the slab held still, so by the reduced mass the stretch of a bond to one of its atoms is too low, by up to about half where that atom is much the lighter.", "search": "The learned potential PET-MAD relaxed 112 starts, which were made by bringing the free molecule down onto the face, so a form that lies behind a barrier isn't among them. It then tried 64 changes to the lowest. Another learned potential relaxed 144 more starts. DFT relaxed 5 of the proposed structures.", "known_errors": ["Against 9 binding energies of H, O and small molecules on Ru, Rh and Ir, derived from measurements, the mean absolute error was 0.33 eV (29% of the mean size) in rev-vdW-DF2, 0.49 (43%) in r²SCAN+rVV10, 0.33 (29%) in optB88-vdW and 0.29 (25%) in RPBE. In rev-vdW-DF2, all of them were too strong. RPBE's error is mostly that of NH₃ and two alkanes, which it binds too weakly or not at all. In rev-vdW-DF2, 7 differences between them of over 0.2 eV (0.61 on average) were 25% off, and 100% had the right sign. So rev-vdW-DF2 missed our pass mark (0.2 eV and 25%, with differences under 50% off and 85% right in sign). Trends between faces are barely tested. No measured case had a halogen, a precursor or a large ligand, or was on Mo or a compound.", "A random 75 early fragments were searched again, about three times as hard and from another seed. In rev-vdW-DF2 that found a state over 0.1 eV lower (3% of a mean formation energy) in 6 of them, by at most 0.8 eV. The larger ones among them had had about 50 to 65 starts on PET-MAD, where later ones have 112."], "first_starts_that_became_something_else_on_PET-MAD": {"SiHI* + H* + I*": 6, "SiHI2* + H*": 6, "SiH2I* + I*": 5}, "adsorption_energy_eV": {"reaction": "SiH2I2(g) → SiH2I2*", "rev-vdW-DF2": -0.52, "r²SCAN+rVV10": -0.5, "optB88-vdW": -0.58, "RPBE": 0.34, "range": "0.92 eV, 190% of their mean size (0.08 eV without RPBE)", "signs": "differ, but only by RPBE's"}, "formation_energy_eV": {"reaction": "2 HI(g) + SiH4(g) → SiH2I2* + 2 H2(g)", "rev-vdW-DF2": -1.86, "r²SCAN+rVV10": -1.91, "optB88-vdW": -1.95, "RPBE": -0.88, "range": "1.07 eV, 65% of their mean size (0.09 eV without RPBE)", "signs": "agree"}, "desorption": {"about": "Whole, by detailed balance with an ideal gas, assuming that every collision sticks with no barrier, on 15 sites a nm². It may react sooner. The adsorbate's atoms vibrate harmonically on a rigid slab, with imaginary modes and those under 50 cm⁻¹ raised to that, which understates the entropy of what is loosely bound.", "°C": [200, 300, 400], "rev-vdW-DF2_zero_point_change_on_adsorbing_eV": 0.01, "free_energy_of_adsorption_at_10_Pa_eV": {"rev-vdW-DF2": [0.76, 1.01, 1.27], "r²SCAN+rVV10": [0.78, 1.03, 1.29], "optB88-vdW": [0.7, 0.96, 1.21]}, "log10_rate_constant_per_s": {"rev-vdW-DF2": [11.8, 12.6, 13.1], "r²SCAN+rVV10": [12.0, 12.7, 13.2], "optB88-vdW": [11.2, 12.1, 12.6], "range": [0.8, 0.6, 0.6]}, "unbound_at_this_structure_or_too_weakly_bound_for_a_rate_in": ["RPBE"]}, "in_rev-vdW-DF2": {"bonded": "I to 1 Ti", "bonds_to_the_slab_Å": {"I5–Ti(s)": [3.19]}, "own_bonds_Å": {"I1–Si2": 2.45, "Si2–H3": 1.49, "Si2–H4": 1.49, "Si2–I5": 2.51}, "bader_charge_e": -0.0, "bader_charges_e": {"I1": -0.5, "Si2": 2.18, "H3": -0.62, "H4": -0.62, "I5": -0.44}, "work_function_eV": {"clean": 4.68, "with_it": 4.35}, "d_band_centre_of_the_bonded_atoms_when_clean_eV": 1.13, "largest_move_of_a_slab_atom_Å": 0.14, "wavenumbers_cm-1": "13 18 27 34 45 74 87 282 358 443 620 723 859 2142 2185", "poses_and_their_eV_above_it_on_the_structures_mesh": [["I to 1 Ti", 0.0], ["no bond to the slab", 0.0]], "structure_Å": "I1 0.00 0.00 3.67; Si2 0.41 -2.31 2.98; H3 1.32 -2.34 1.80; H4 0.92 -3.09 4.14; I5 -1.72 -3.45 2.25; Ti(s) -2.07 -3.06 -0.90"}, "doubts": ["Some of these results are doubtful; see the notes after them."], "notes_on_the_results": {"doubts": ["It has a pose 0.46 eV lower in rev-vdW-DF2 that counts as broken, though its Si–H distance is only 2.06 Å, so its energy depends on where a bond is taken to end.", "In DFT 2 of its 5 starts didn't stay whole, and the lowest of those became SiHI2* + H*, so this minimum may be a high and short-lived one, whose energy is no guide to how strongly the face binds it."]}, "run_times": ["a search for a fragment's poses with the learned potential PET-MAD (77 atoms): 744 s on 16 vCPUs (AMD EPYC).", "relaxations with a learned potential, and not DFT (77 atoms): 10 s on one shared H100.", "rev-vdW-DF2 relaxation of a slab, 6 runs (72 to 77 atoms): 25 to 413 s each on 16 vCPUs (AMD EPYC).", "rev-vdW-DF2 single point on a slab, with a search for lower electronic states, 4 runs (72 to 77 atoms): 14 to 408 s each on 16 vCPUs (AMD EPYC).", "r²SCAN+rVV10 single point on a slab, with a search for lower electronic states, 2 runs (72 to 77 atoms): 85 to 183 s each on 16 vCPUs (AMD EPYC).", "optB88-vdW single point on a slab, with a search for lower electronic states, 2 runs (72 to 77 atoms): 27 to 59 s each on 16 vCPUs (AMD EPYC).", "RPBE single point on a slab, with a search for lower electronic states, 2 runs (72 to 77 atoms): 19 to 40 s each on 16 vCPUs (AMD EPYC).", "rev-vdW-DF2 force constants of an adsorbate by finite differences in the DFT code (77 atoms): 380 s on 16 vCPUs (AMD EPYC)."]}